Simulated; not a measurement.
{"formula": "Ho2Rh3Ge5", "space_group": "Ibam", "property": "electric field gradients and quadrupole couplings", "method": {"name": "r²SCAN", "program": "our DFT code", "known_error": "In our tests on 74 crystals, 83 quadrupole couplings of various elements lay typically 10% from the measured ones, and within 25% four times in five, though small ones can be far off."}, "notes": ["The gradients are for atoms at rest. Vzz is the tensor's principal value of largest size. A coupling is the size of eQVzz/h, for the isotope's tabulated quadrupole moment Q (Stone, IAEA, INDC(NDS)-0833, 2021). A site's number counts its element's sites in the structure's order.", "In our tests on five metals of lanthanides with 4f in the core, each relaxed in both codes, our DFT code's and VASP's gradients at atoms other than the lanthanide and Pt differed by up to a quarter, and small ones and their asymmetries by more.", "Any hyperfine field from the 4f moments of Ho is left out.", "The remaining notes are on the crystal's structure and ground state.", "Ho is calculated as trivalent, with its 4f electrons held in the core, so their moment and levels are left out. Its PAW file is pslibrary's, regenerated with an added f projector that was set by agreement with VASP."], "caution": "Some of these results are doubtful; see the notes after them.", "values": {"sites": {"Ho": {"Vzz_1e21_V_per_m2": null}, "Rh1": {"Vzz_1e21_V_per_m2": -4.34, "asymmetry": 0.71}, "Rh2": {"Vzz_1e21_V_per_m2": 2.99, "asymmetry": 0.74}, "Ge1": {"Vzz_1e21_V_per_m2": 6.84, "asymmetry": 0.41, "Vzz_axis": "along c", "isotope": "73Ge", "quadrupole_coupling_size_MHz": 32.4, "highest_NQR_line_MHz": 5.33}, "Ge2": {"Vzz_1e21_V_per_m2": 8.81, "asymmetry": 0.32, "Vzz_axis": "at 73° to its shortest bond (to Rh)", "isotope": "73Ge", "quadrupole_coupling_size_MHz": 41.8, "highest_NQR_line_MHz": 6.9}, "Ge3": {"Vzz_1e21_V_per_m2": -10.8, "asymmetry": 0.21, "Vzz_axis": "at 23° to its shortest bond (to Rh)", "isotope": "73Ge", "quadrupole_coupling_size_MHz": 51.2, "highest_NQR_line_MHz": 8.51}}}, "structure": {"cell": {"a": 10.05, "b": 11.832, "c": 5.904}, "sites": [["Ho", "8j", 0.228, 0.3649, 0], ["Rh", "4a", 0, 0, 0.25], ["Rh", "8j", 0.107, 0.6426, 0], ["Ge", "4b", 0.5, 0, 0.25], ["Ge", "8g", 0, 0.2197, 0.25], ["Ge", "8j", 0.164, 0.0973, 0]], "relaxed_in": "r²SCAN", "starting_structure": "a calculated one from the Materials Project"}, "ground_state": {"method": "r²SCAN", "program": "our DFT code", "energy_above_hull_meV_per_atom": 4, "magnetic_order_without_4f_moments": "none"}, "notes_on_the_results": {"notes": ["In 10²¹ V/m², Vzz comes out as +2.82 (asymmetry 0.96) at Ho. That isn't given as a value, since the 4f electrons are frozen as a round shell, which leaves out their own gradient.", "By Löwdin's projections, Ge1's p orbital along the axis of Vzz holds 0.86 electrons, and the two across it 1.01 each on average; Ge2's p orbital along the axis of Vzz holds 0.83 electrons, and the two across it 0.98 each on average; Ge3's p orbital along the axis of Vzz holds 1.06 electrons, and the two across it 0.91 each on average. These counts move charge from anions to cations, so they compare only between sites with like neighbours, and to about 0.03 electron. In our tests an imbalance of under 0.2 electron followed the gradient poorly.", "At Rh1 and Rh2, a coarser mesh of k-points may change the gradient by up to a quarter, or by 0.04 × 10²¹ V/m² where it is small.", "Where the asymmetry is near 1, Vzz's sign and axis say little.", "The remaining notes are on the crystal's structure and ground state.", "The crystal's relaxation began in space group C2/c with 20 atoms in the primitive cell, and ended within 0.03 Å of the higher symmetry of space group Ibam.", "Learned potentials relaxed some other structures of this formula and put them higher, and DFT didn't calculate them, so one may still be lower."]}, "run_times": {"this_property": ["Our DFT code, r²SCAN single point with electric field gradients, 2 runs (20 atoms): 31 s (288 k-points) and 50 s (576 k-points) on 16 vCPUs.", "Our DFT code, r²SCAN single point (20 atoms, 288 k-points): 51 s on 16 vCPUs (AMD EPYC).", "Together these used 35 vCPU-minutes."]}}